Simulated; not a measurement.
{"formula": "KPtO3", "space_group": "R-3", "property": "band gap", "method": {"name": "HSE06, without phonons or spin–orbit coupling", "program": "dft", "known_error": "In our tests HSE06 and r²SCAN disagreed on which magnets are half-metals, as on Co₂MnSi and Co₂FeSi, and we have no test of one spin's gap against measurement."}, "notes": ["HSE06 exaggerates a metal's splitting of the spins, and can make a half-metal of one that really has no such gap, or no moments.", "The calculation keeps the crystal's symmetry, so it could miss a gap that needs orbitals or charges to order, or atoms to pair.", "Spin–orbit coupling, which is left out, can open a gap in a partly filled 4d or 5d shell.", "The remaining notes are on the crystal's structure and ground state.", "Without a U, r²SCAN can turn an insulating oxide or halide with moments into a metal.", "The magnetic orders were compared without spin–orbit coupling, which is strong on Pt, and can change which is lowest.", "r²SCAN can give a metal moments that are too large, or that the real one lacks, and can choose the wrong order."], "caution": "The crystal's structure or ground state is in some doubt; see the notes after the results.", "structure": {"cell": {"a": 5.351, "c": 17.954}, "sites": [["K", "6c", 0, 0, 0.1444], ["Pt", "6c", 0, 0, 0.3343], ["O", "18f", 0.0029, 0.3851, 0.9396]], "relaxed_in": "r²SCAN", "starting_structure": "a calculated one from the Open Quantum Materials Database"}, "values": {"band_gap_eV": 0.0, "gap_of_one_spin_eV": 3.62, "sizes_of_the_largest_moments_within_atomic_spheres_μB": {"Pt": 0.32, "O": 0.19}}, "ground_state": {"method": "r²SCAN", "program": "dft", "energy_above_hull_meV_per_atom": 49, "band_gap_eV": 0.0, "band_gap_with_spin_orbit_eV": 0.0, "magnetic_order": "ferromagnetic", "kind_of_order_is_decided_in_this_method": false}, "notes_on_the_results": {"notes": ["The bands touch, cross or nearly do, so any gap is under 0.05 eV.", "The band edges aren't followed once the gap has closed, so how far the bands overlap or have crossed is unknown.", "It is a half-metal in HSE06: the majority spin has a gap of 3.62 eV, with the Fermi level about 0.7 eV above the gap's lower edge.", "In r²SCAN it is a half-metal too.", "The remaining notes are on the crystal's structure and ground state.", "The magnetic order is undecided, since the lowest states are too close to rank with confidence.", "The Pt ions lie on a symmetry axis and, by a rough count from the net moment, may have their d level partly filled, and no run started from a Jahn–Teller distortion that alternates from ion to ion. So r²SCAN could have missed a gap that needs such a distortion, or an order of the orbitals or charges.", "Spin–orbit coupling takes the ground state's density of states at the Fermi level from 0.07 to 0.32 per eV per atom."]}, "run_times": {"this_property": ["HSE06 single point with band energies, 2 runs (10 atoms, 100 k-points, bands at 6 k-points, spin-polarised): 23 to 26 s each on 16 vCPUs (AMD EPYC).", "PBEsol+U single point, 6 runs (10 atoms, 25 k-points, spin-polarised): 7 to 16 s each on 4 vCPUs (Intel Xeon), summing to 68 s.", "PBEsol+U search for the lowest filling of the orbitals (10 atoms, 25 k-points, spin-polarised, light settings): 6 s on 4 vCPUs (Intel Xeon).", "Together these used 18 vCPU-minutes."]}}